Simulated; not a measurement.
{"formula": "Zr2TiNi2Pd2As4", "space_group": "Pm", "property": "electric field gradients and quadrupole couplings", "method": {"name": "r²SCAN", "program": "our DFT code", "known_error": "In our tests on 74 crystals, 83 quadrupole couplings of various elements lay typically 10% from the measured ones, and within 25% four times in five, though small ones can be far off."}, "notes": ["The gradients are for atoms at rest. Vzz is the tensor's principal value of largest size. A coupling is the size of eQVzz/h, for the isotope's tabulated quadrupole moment Q (Stone, IAEA, INDC(NDS)-0833, 2021). A site's number counts its element's sites in the structure's order."], "caution": "Some of these results are doubtful; see the notes after them.", "structure": {"cell": {"a": 6.587, "b": 3.814, "c": 7.325, "beta": 90.66}, "sites": [["Zr", "1a", 0, 0, 0], ["Zr", "1a", 0.4922, 0, 0.8594], ["Ti", "1b", 0.5562, 0.5, 0.4765], ["Ni", "1a", 0.4088, 0, 0.2288], ["Ni", "1b", 0.6492, 0.5, 0.1174], ["Pd", "1a", 0.8868, 0, 0.6038], ["Pd", "1b", 0.1837, 0.5, 0.7308], ["As", "1a", 0.2864, 0, 0.5251], ["As", "1a", 0.7695, 0, 0.287], ["As", "1b", 0.2823, 0.5, 0.08], ["As", "1b", 0.7766, 0.5, 0.8048]], "relaxed_in": "r²SCAN", "starting_structure": "a calculated one from the Open Quantum Materials Database"}, "values": {"sites": {"Zr1": {"Vzz_1e21_V_per_m2": -3.7, "asymmetry": 0.28, "isotope": "91Zr", "quadrupole_coupling_size_MHz": 15.7, "highest_NQR_line_MHz": 4.65}, "Zr2": {"Vzz_1e21_V_per_m2": -2.39, "asymmetry": 0.46, "isotope": "91Zr", "quadrupole_coupling_size_MHz": 10.2, "highest_NQR_line_MHz": 2.94}, "Ti": {"Vzz_1e21_V_per_m2": 3.27, "asymmetry": 0.72, "isotope": "49Ti", "quadrupole_coupling_size_MHz": 19.5, "highest_NQR_line_MHz": 3.96}, "Ni1": {"Vzz_1e21_V_per_m2": -2.33, "asymmetry": 0.1, "isotope": "61Ni", "quadrupole_coupling_size_MHz": 9.13, "highest_NQR_line_MHz": 4.57}, "Ni2": {"Vzz_1e21_V_per_m2": 3.98, "asymmetry": 0.08, "isotope": "61Ni", "quadrupole_coupling_size_MHz": 15.6, "highest_NQR_line_MHz": 7.8}, "Pd1": {"Vzz_1e21_V_per_m2": null}, "Pd2": {"Vzz_1e21_V_per_m2": null}, "As1": {"Vzz_1e21_V_per_m2": 2.85, "asymmetry": 0.71, "Vzz_axis": "at 61° to its shortest bond (to Ni)", "isotope": "75As", "quadrupole_coupling_size_MHz": 21.4, "highest_NQR_line_MHz": 11.6}, "As2": {"Vzz_1e21_V_per_m2": -12.7, "asymmetry": 0.45, "Vzz_axis": "towards a neighbouring Zr", "isotope": "75As", "quadrupole_coupling_size_MHz": 95.9, "highest_NQR_line_MHz": 49.5}, "As3": {"Vzz_1e21_V_per_m2": 11.4, "asymmetry": 0.02, "Vzz_axis": "at 58° to its shortest bond (to Ni)", "isotope": "75As", "quadrupole_coupling_size_MHz": 86.0, "highest_NQR_line_MHz": 43.0}, "As4": {"Vzz_1e21_V_per_m2": 7.86, "asymmetry": 0.25, "Vzz_axis": "towards a neighbouring Ni", "isotope": "75As", "quadrupole_coupling_size_MHz": 59.1, "highest_NQR_line_MHz": 29.9}}}, "ground_state": {"method": "r²SCAN", "program": "our DFT code", "energy_above_hull_meV_per_atom": 31, "magnetic_order": "none"}, "notes_on_the_results": {"notes": ["In 10²¹ V/m², Vzz comes out as −3.45 (asymmetry 0.52) at Pd1 and +1.65 (asymmetry 0.11) at Pd2. That isn't given as a value, since it's what is left of large parts that cancel, on which our codes have disagreed.", "By Löwdin's projections, As2's p orbital along the axis of Vzz holds 1.36 electrons, and the two across it 1.26 each on average; As3's p orbital along the axis of Vzz holds 1.23 electrons, and the two across it 1.33 each on average; As4's p orbital along the axis of Vzz holds 1.28 electrons, and the two across it 1.31 each on average. These counts move charge from anions to cations, so they compare only between sites with like neighbours, and to about 0.03 electron. In our tests an imbalance of under 0.2 electron followed the gradient poorly.", "The gradient at Ni1 and Ni2 is less sure than the known error says. In our repeats of gradients over 0.3 × 10²¹ V/m² that passed our other checks, our DFT code's and VASP's sizes differed by over a quarter at 17 of 48 sites of Ni and 12 of 44 of Ir, against 4% of all others.", "At Zr1, Zr2, Ti, Ni1 and Ni2, a coarser mesh of k-points may change the gradient by up to a quarter, or by 0.04 × 10²¹ V/m² where it is small."]}, "run_times": {"this_property": ["Our DFT code, r²SCAN single point with electric field gradients, 2 runs (11 atoms): 32 s (480 k-points) and 86 s (1,008 k-points) on 16 vCPUs (Intel Xeon).", "Our DFT code, r²SCAN single point (11 atoms, 480 k-points): 60 s on 16 vCPUs (Intel Xeon).", "Together these used 47 vCPU-minutes."]}}